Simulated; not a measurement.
{"material": "amorphous Zr₅₅Al₄₅ oxide", "family": "amorphous high-κ oxides", "design": {"base": "Zr", "second": "Al", "second_percent": 45, "third": null, "third_percent": 0, "fourth": null, "fourth_percent": 0, "nitrogen": 0}, "nominal_atomic_percent": {"Al": 16.22, "O": 63.96, "Zr": 19.82}, "method": "One cell of this glass, which learned potentials quenched from the melt and DFT then relaxed. One cell's values scatter about the glass's. Springs kept the hot anions from pairing. So fast a quench leaves more disorder than a real glass has, and the composition may really crystallise or unmix. VASP then calculated the cells in r²SCAN+rVV10 at one k-point, without spin. A cell counts as relaxed if no force is over 0.15 eV/Å. A learned potential proposes how the ions follow a strain or a field, and directions in which it slides are pinned. That can leave one cell's modulus a fifth too high. The moduli are Voigt's averages, an upper bound. Neighbours are counted within 1.32 times the cation's usual distance to its three nearest anions, and their means are over the cations. The mean bond length averages each kind of bond's median. The formation energy is from the elements' crystals and molecules, whose runs had their own cutoff and k-meshes, with no correction. The electrons' responses are plain r²SCAN's. The spectrum is of independent electrons on a finer mesh, with the empty bands raised by HSE06's shift. Tauc's line is fitted where α is 30,000 to 200,000 per cm, and no gap is given where it ends well below the cells' lowest transitions. The index is at 633 nm, from ε∞ in a finite field, with that spectrum's dispersion.", "check_against_measurements": {"summary": "Against measurements on dense films and bulk glasses of oxides and oxynitrides, this method's mean error, and its root-mean-square error in a change, were: density 1% low and 5% (45 cases); Young's modulus 18% low and 21% (29 cases); index 1% high and 3% (34 cases); dielectric constant κ 3% low and 37% (76 cases); Tauc gap 13% low and 23% (31 cases, and 1 with no value). Over amorphous materials of all sorts, they were 1% high and 2% for 50 bond lengths, and 1% high and 13% for 53 coordination numbers. No formation energy or thermal conductivity was compared.", "properties": {"density": {"bar": "met", "least_change_taken_as_resolved": "12%"}, "Young's modulus": {"bar": "missed, with an error in a change of 21% (23% among films), against a bar of 11% and 64% for predicting no change", "least_change_taken_as_resolved": "26%"}, "refractive index": {"bar": "missed, with an error in a change of 4.1% among films, against a bar of 3.5% and 19% for predicting no change", "least_change_taken_as_resolved": "7%"}, "dielectric constant κ": {"bar": "missed, with an error in a change of 37% (45% among films), against a bar of 15% and 90% for predicting no change", "least_change_taken_as_resolved": "57%"}, "Tauc gap": {"bar": "missed, with an error in a change of 23%, against a bar of 9% and 39% for predicting no change", "least_change_taken_as_resolved": "26%"}, "mean bond length": {"bar": "missed, with an error in a change of 2.7% among films, against a bar of 2% and 22% for predicting no change", "least_change_taken_as_resolved": "4%"}, "mean coordination number": {"bar": "missed, with an error in a change of 13% (15% among films), against a bar of 10% and 69% for predicting no change", "least_change_taken_as_resolved": "17%"}}}, "known_limit": "In the comparison with measurements, five of nine films with much La or Zr had a calculated κ of 1.6 to 1.8 times the measured one, though two of LaLuO₃ had a third too little. So a rise in κ that comes from adding either may not be real.", "atoms_in_the_cell": {"Al": 16, "O": 62, "Zr": 19}, "density_g_per_cm3": 4.537, "youngs_modulus_gpa": 137.888, "mean_coordination": 5.629, "mean_bond_length_angstrom": 2.003, "formation_energy_ev_per_atom": -3.466, "static_dielectric_constant": 16.666, "refractive_index": 1.976, "tauc_gap_ev": 5.3, "bulk_modulus_gpa": 105.188, "shear_modulus_gpa": 53.798, "electronic_dielectric_constant": 3.798, "hse06_gap_between_levels_at_gamma_ev": 5.054, "failures": [], "structure_from_the_learned_potential": {"cubic_cell_side_angstrom": 10.497, "positions_angstrom": {"Al": [[0.599, 6.901, 10.203], [10.395, 10.423, 7.032], [4.434, 2.535, 9.639], [9.169, 5.629, 8.25], [9.496, 2.835, 6.836], [0.163, 3.361, 3.629], [1.41, 4.6, 6.328], [4.046, 6.172, 7.181], [0.182, 9.31, 1.838], [5.867, 7.633, 1.765], [2.057, 2.119, 7.016], [9.299, 5.516, 5.622], [7.626, 8.534, 7.379], [6.14, 2.137, 6.538], [1.814, 5.468, 2.097], [6.136, 4.447, 1.479]], "O": [[5.524, 0.653, 5.868], [8.005, 4.803, 9.574], [9.526, 8.417, 2.747], [0.012, 5.356, 9.356], [4.33, 1.117, 0.25], [6.981, 0.516, 10.028], [5.743, 6.018, 0.879], [3.774, 9.998, 8.62], [10.053, 0.142, 4.06], [5.522, 4.272, 3.117], [1.682, 0.717, 0.378], [0.676, 9.198, 5.885], [1.234, 2.054, 3.152], [3.023, 2.569, 8.465], [2.709, 0.589, 6.346], [4.85, 5.757, 5.657], [3.536, 8.798, 0.504], [6.062, 9.077, 7.996], [7.832, 2.368, 5.968], [2.171, 5.877, 5.315], [5.724, 2.339, 8.236], [9.12, 2.066, 8.487], [2.559, 3.279, 5.7], [7.887, 4.645, 1.913], [0.636, 3.123, 0.131], [0.533, 0.056, 8.652], [9.047, 2.679, 3.501], [4.674, 7.078, 3.08], [6.672, 1.671, 3.055], [8.243, 7.184, 8.432], [2.56, 5.365, 7.723], [6.416, 8.224, 0.136], [1.612, 9.819, 2.71], [2.768, 4.163, 2.781], [0.797, 3.439, 7.621], [8.663, 4.502, 7.014], [1.293, 7.791, 8.644], [8.714, 2.414, 0.634], [1.868, 5.766, 0.355], [3.319, 3.504, 0.229], [0.131, 4.739, 2.469], [10.466, 4.097, 5.232], [5.544, 8.745, 5.154], [1.899, 7.063, 2.72], [3.442, 7.813, 6.893], [8.815, 9.727, 6.845], [9.91, 6.878, 4.595], [5.328, 9.38, 2.195], [5.229, 5.998, 8.402], [7.583, 9.97, 3.917], [10.46, 6.105, 6.936], [7.904, 5.303, 4.498], [7.205, 7.299, 2.883], [5.888, 3.336, 0.133], [3.785, 1.332, 3.197], [9.61, 6.491, 0.822], [9.65, 0.109, 1.19], [0.298, 1.479, 6.274], [3.403, 9.594, 4.432], [7.748, 7.619, 5.845], [5.452, 3.235, 5.363], [0.776, 8.496, 0.445]], "Zr": [[4.335, 9.679, 6.625], [6.136, 6.974, 4.635], [1.934, 4.219, 9.357], [10.321, 1.315, 10.166], [3.214, 8.481, 2.591], [2.814, 2.048, 1.612], [9.013, 6.422, 2.766], [6.625, 6.458, 9.588], [8.578, 0.855, 2.798], [7.35, 2.35, 9.552], [3.873, 4.319, 4.49], [9.158, 8.883, 4.766], [1.466, 7.412, 6.556], [5.323, 9.869, 10.049], [2.112, 9.487, 9.683], [9.475, 4.382, 0.545], [7.157, 3.408, 4.138], [5.475, 0.084, 3.81], [1.719, 0.44, 4.429]]}}, "structure_relaxed_by_dft": {"cubic_cell_side_angstrom": 10.493, "positions_angstrom": {"Al": [[0.598, 6.903, 10.188], [10.387, 10.417, 7.024], [4.43, 2.529, 9.637], [9.164, 5.618, 8.256], [9.482, 2.837, 6.829], [0.152, 3.361, 3.632], [1.394, 4.594, 6.33], [4.044, 6.175, 7.185], [0.192, 9.315, 1.829], [5.88, 7.635, 1.768], [2.045, 2.107, 7.023], [9.284, 5.523, 5.625], [7.632, 8.518, 7.375], [6.13, 2.142, 6.539], [1.817, 5.476, 2.097], [6.13, 4.455, 1.481]], "O": [[5.524, 0.653, 5.872], [8.003, 4.802, 9.577], [9.541, 8.415, 2.741], [0.015, 5.345, 9.353], [4.322, 1.114, 0.259], [6.983, 0.516, 10.051], [5.743, 6.026, 0.877], [3.789, 10.001, 8.622], [10.044, 0.147, 4.038], [5.523, 4.301, 3.126], [1.68, 0.708, 0.372], [0.666, 9.197, 5.877], [1.232, 2.063, 3.162], [3.011, 2.557, 8.473], [2.69, 0.576, 6.353], [4.842, 5.76, 5.661], [3.535, 8.78, 0.497], [6.067, 9.034, 8.003], [7.819, 2.375, 5.965], [2.172, 5.853, 5.3], [5.718, 2.338, 8.242], [9.111, 2.077, 8.484], [2.543, 3.264, 5.701], [7.882, 4.645, 1.909], [0.639, 3.121, 0.13], [0.54, 0.055, 8.638], [9.038, 2.684, 3.489], [4.679, 7.082, 3.076], [6.663, 1.68, 3.052], [8.263, 7.183, 8.435], [2.556, 5.362, 7.711], [6.442, 8.229, 0.148], [1.619, 9.83, 2.703], [2.766, 4.163, 2.776], [0.793, 3.431, 7.622], [8.649, 4.507, 7.012], [1.286, 7.781, 8.632], [8.714, 2.41, 0.642], [1.866, 5.768, 0.356], [3.328, 3.511, 0.228], [0.134, 4.738, 2.468], [10.445, 4.089, 5.236], [5.553, 8.727, 5.166], [1.891, 7.071, 2.728], [3.427, 7.807, 6.881], [8.803, 9.725, 6.838], [9.912, 6.879, 4.598], [5.327, 9.378, 2.18], [5.226, 5.998, 8.406], [7.58, 9.969, 3.9], [10.474, 6.07, 6.933], [7.903, 5.296, 4.491], [7.217, 7.301, 2.888], [5.885, 3.328, 0.149], [3.794, 1.344, 3.192], [9.61, 6.492, 0.816], [9.657, 0.111, 1.183], [0.282, 1.478, 6.265], [3.426, 9.607, 4.421], [7.761, 7.586, 5.851], [5.432, 3.235, 5.366], [0.779, 8.494, 0.439]], "Zr": [[4.343, 9.667, 6.629], [6.139, 6.954, 4.631], [1.941, 4.221, 9.352], [10.322, 1.312, 10.154], [3.218, 8.485, 2.59], [2.815, 2.049, 1.614], [9.026, 6.424, 2.762], [6.628, 6.476, 9.583], [8.572, 0.867, 2.771], [7.345, 2.354, 9.564], [3.853, 4.318, 4.5], [9.145, 8.889, 4.749], [1.456, 7.401, 6.533], [5.329, 9.868, 10.069], [2.119, 9.482, 9.67], [9.476, 4.38, 0.551], [7.142, 3.404, 4.136], [5.476, 0.083, 3.811], [1.718, 0.447, 4.426]]}}, "run_times": ["melt and quench on the learned potential PET-MAD-S 1.6 (with VASP's single points, to correct its pressure), 6 runs (97 to 100 atoms): 2,886 to 7,172 s each on 4 vCPUs (AMD EPYC, Intel Xeon).", "r²SCAN+rVV10 relaxation in VASP, 6 runs (97 to 100 atoms): 201 to 781 s each on 16 vCPUs (AMD EPYC, Intel Xeon).", "r²SCAN response to a field in VASP, 4 runs (97 to 100 atoms): 798 to 1,561 s each on 16 vCPUs (AMD EPYC, Intel Xeon).", "r²SCAN+rVV10 force constants in VASP, 4 runs (97 to 100 atoms): 382 to 713 s each on 16 vCPUs (AMD EPYC, Intel Xeon).", "r²SCAN+rVV10 elastic constants in VASP, 6 runs (97 to 100 atoms): 683 to 1,065 s each on 16 vCPUs (AMD EPYC, Intel Xeon).", "HSE06 levels in VASP, 4 runs (97 to 100 atoms): 135 to 319 s each on 16 vCPUs (AMD EPYC, Intel Xeon).", "r²SCAN optical spectrum in VASP, 4 runs (97 to 100 atoms): 647 to 980 s each on 16 vCPUs (AMD EPYC)."]}